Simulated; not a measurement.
{"formula": "CuCdPtO4", "space_group": "Imma", "property": "orbital make-up of the electronic states", "method": {"name": "r²SCAN+U (U = 3 eV on Cu), with Löwdin's projections of the states", "program": "our DFT code", "known_error": "In our tests on eleven compounds of Cr to Ni, VASP's U, which acts on other orbitals than our DFT code's, gave the d states 1 to 9 points more of the valence edge, in one made the lowest empty state another band's, and moved the d states' centre up by up to 0.4 eV and the anion's p down by up to 0.6 in the five where those were compared, while another choice of orbitals often changes a share by 10 to 60% of itself."}, "notes": ["Our DFT code projects the states on free atoms' orbitals, made orthogonal by Löwdin's method, and our own script averages over energy, so counts and shares are approximate.", "A shell's centre is the mean energy of the middle 80% of its filled states, over all its element's atoms, and its marks are the means around their 10% and 90% points. Its count includes its share of the bonds, so a formally empty shell has one too.", "What a shell has below the lowest energy that is counted, as in the 2s bands of N, O and F, is left out, so its count can be short.", "In our tests against measurement (in arXiv:1505.05245 and arXiv:2007.11150), r²SCAN put the d states of Zn and Cd 1.6 to 3.2 eV too high.", "Energies are from the valence-band top, and states are counted down to −12 eV, or −17 for Cd 4d. A shell may have gaps between its marks, so its centre is a mean and needn't be a level. Weight in a distant band can pull a mark far out, and the centre too.", "The U lowers the filled states of the shell that it acts on and raises the empty ones, so these figures depend on its size.", "The shares of the highest filled and the lowest empty state are means over any states that are degenerate with them. Those within 0.3 eV can differ, since a flatter band nearby can outweigh that state.", "The rest of the states lies in shells that aren't named, such as most elements' outer s, or in no orbital, as between the atoms. Most metals' empty p shells aren't projected on, so their neighbours' counts and shares take in part of that weight.", "These states are calculated without spin–orbit coupling, which would split Pt 5d.", "The remaining notes are on the crystal's structure and ground state.", "In our tests on ten oxides and oxychlorides of divalent Cu, the gap in r²SCAN with a U missed measured ones by 0.4 eV on average, and was from 1.0 too narrow to 0.4 too wide.", "r²SCAN+U can choose the wrong magnetic order, or give one to a crystal that really has none.", "Where Cu is beyond divalent, the gap and the moments can be false: r²SCAN with a U gave both to LaCuO₃, whose films are paramagnetic metals (Wang et al., arXiv:2504.07369, 2025)."], "caution": "The crystal's structure or ground state is in some doubt; see the notes after the results.", "values": {"filled_shells": {"Cu 3d": {"electrons_per_atom": 9.2, "centre_eV": -3.55, "lower_mark_eV": -5.8, "upper_mark_eV": -1.7}, "Cd 4d": {"electrons_per_atom": 9.9, "centre_eV": -7.5, "lower_mark_eV": -8.0, "upper_mark_eV": -5.3}, "Pt 5d": {"electrons_per_atom": 7.6, "centre_eV": -3.68, "lower_mark_eV": -6.9, "upper_mark_eV": -0.6}, "O 2p": {"electrons_per_atom": 5.1, "centre_eV": -3.76, "lower_mark_eV": -7.0, "upper_mark_eV": -0.9}}, "shares_within_0.3_eV_of_the_valence_band_top_percent": {"O 2p": 56, "Pt 5d": 32, "Cu 3d": 7, "Cd 4d": 1, "the rest": 4}, "shares_within_0.3_eV_of_the_conduction_band_bottom_percent": {"Cu 3d": 51, "O 2p": 24, "Pt 5d": 12, "the rest": 13}, "shares_of_the_highest_filled_state_percent": {"O 2p": 51, "Pt 5d": 46, "Cd 4d": 1, "the rest": 2}, "shares_of_the_lowest_empty_state_percent": {"Pt 5d": 44, "O 2p": 17, "the rest": 39}}, "structure": {"cell": {"a": 5.805, "b": 6.224, "c": 9.497}, "sites": [["Cu", "4c", 0.25, 0.25, 0.25], ["Cd", "4e", 0, 0.25, 0.6611], ["Pt", "4a", 0, 0, 0], ["O", "8h", 0, 0.0397, 0.2112], ["O", "8i", 0.2222, 0.25, 0.9937]], "relaxed_in": "r²SCAN+U (U = 3 eV on Cu)", "starting_structure": "a calculated one from the Alexandria database"}, "ground_state": {"method": "r²SCAN+U", "program": "our DFT code", "energy_above_hull_meV_per_atom": 10, "magnetic_order": "antiferromagnetic"}, "notes_on_the_results": {"notes": ["The remaining notes are on the crystal's structure and ground state.", "The electrons with a U may settle in several states, and this is the lowest that a search found in this cell."]}, "run_times": {"this_property": ["Our DFT code, r²SCAN+U single point with density of states (28 atoms, 48 k-points, 567-point k-mesh for the density of states, spin-polarised): 3.5 min on 16 vCPUs (Intel Xeon)."]}}